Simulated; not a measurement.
{"formula": "K2NaHgF6", "space_group": "P2_1/c", "property": "magnetic ground state among collinear orders", "method": {"name": "r²SCAN", "program": "dft", "known_error": "On insulators without a U in our tests, it told rightly whether a magnet has a net moment or is an antiferromagnet in 124 of 135, missed measured ordered moments by 0.4 μB on average, and gave an order to 9 of 22 that really have none. Its competing phases and elements may have used any of our builds. Put on one zero, their energies agreed within 0.13 meV per atom in nine of ten, but about one magnetic run in fifty ended in another state."}, "notes": ["The moments are spins alone, and a site's is that within a sphere whose radius is about 0.4 of its atom's shortest bond.", "A label such as F2 counts that element's sites, in the structure's order.", "The values with spin–orbit coupling rest on a further run, with no atom moved and the spins started along c. All the others leave it out."], "caution": "Some of these results are doubtful; see the notes after them.", "structure": {"cell": {"a": 6.186, "b": 6.193, "c": 10.22, "beta": 124.78}, "sites": [["K", "4e", 0.2261, 0.0434, 0.7419], ["Na", "2a", 0, 0, 0], ["Hg", "2d", 0.5, 0, 0.5], ["F", "4e", 0.159, 0.2179, 0.4541], ["F", "4e", 0.2608, 0.7261, 0.4595], ["F", "4e", 0.3447, 0.0249, 0.2588]], "relaxed_in": "r²SCAN", "starting_structure": "a calculated one from the Alexandria database"}, "values": {"magnetic_order": "ferromagnetic", "kind_of_order_is_decided_in_this_method": false, "net_moment_μB_per_formula_unit": 1.0, "magnetisation_T": 0.072, "site_moments_μB": {"Hg": 0.34, "F2": 0.16, "F3": 0.17}, "with_spin_orbit": {"sizes_of_spin_moments_μB": {"Hg": 0.33, "F": {"from": 0.01, "to": 0.16}}, "net_spin_moment_μB_per_formula_unit": 0.97}, "without_it_on_the_same_k_points": {"sizes_of_spin_moments_μB": {"Hg": 0.34, "F": {"from": 0.01, "to": 0.17}}, "net_spin_moment_μB_per_formula_unit": 1.0}, "list_of_orders": [{"order": "parallel spins", "energy_meV_per_magnetic_atom": 0}, {"order": "spins opposed in half of the Hg–Hg pairs at 5.98 Å, half at 6.16 Å and none at 6.19 Å", "energy_meV_per_magnetic_atom": 0.5}, {"order": "spins opposed in half of the Hg–Hg pairs at 5.98 Å, half at 6.16 Å and half at 6.19 Å", "energy_meV_per_magnetic_atom": 0.8}, {"order": "spins opposed in none of the Hg–Hg pairs at 5.98 Å, all at 6.16 Å and half at 6.19 Å", "energy_meV_per_magnetic_atom": 0.8}, {"order": "spins opposed in all of the Hg–Hg pairs at 5.98 Å, none at 6.16 Å and half at 6.19 Å", "energy_meV_per_magnetic_atom": 0.9}]}, "ground_state": {"method": "r²SCAN", "program": "dft", "energy_above_hull_meV_per_atom": 0}, "notes_on_the_results": {"notes": ["By their coarse meshes of k-points, the list's energies can be several meV off.", "The magnetic order is undecided, since the lowest states are too close to rank with confidence. One of them has opposed spins and no net moment, and the values are for another.", "This is the lowest state found from nine collinear starts. The list's distances and energies, per Hg, are from rougher runs with fewer k-points, on the structure relaxed from parallel spins. An order that turns over less often, as with two layers up and two down, or unevenly, as with one spin in four, lies closer to parallel spins, at +0.5 meV per Hg with the full k-points, but isn't counted as the best other state. The gap depends on the order: in r²SCAN and on the same k-points, another state, with opposed spins and no net moment, has a gap that is 0.06 eV wider. In the rougher runs, an opposed order at +1.0 meV per Hg has a gap in r²SCAN that is 0.12 eV wider than parallel spins'. The list leaves out further states, from +1.0 up.", "In r²SCAN, a gap as narrow as this crystal's is often half the real one, or less."]}}